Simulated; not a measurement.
{"formula": "Cs2SrGeCl6", "space_group": "Fm-3m", "property": "effective masses", "method": {"name": "r²SCAN+rVV10 without spin–orbit coupling or phonons, as the bare bands' conductivity masses, averaged over each edge's carriers at 300 K", "program": "The DFT code and BoltzTraP2 26.3.1", "known_error": "In our tests against HSE06 with spin–orbit coupling, r²SCAN's mean masses were 8% off for the electrons of 12 semiconductors and 13% off for the holes of nine, which were mostly too light."}, "notes": ["The distance to the next band is the least at one k-point, among the states within 0.1 eV of the edge.", "The remaining notes are on the crystal's structure and ground state.", "The gap of a halide in r²SCAN+rVV10 is typically 25 to 35% too narrow, by our tests."], "values": {"electron_mass_mₑ": 0.68, "electron_density_of_states_mass_mₑ": 1.6, "effective_density_of_conduction_states_at_300_K_per_cm3": 5.1e+19, "conduction_bottom_at": "L", "distance_to_the_next_conduction_band_eV": 0.34, "hole_mass_mₑ": 0.99, "hole_density_of_states_mass_mₑ": 2.3, "effective_density_of_valence_states_at_300_K_per_cm3": 8.8e+19, "valence_top_at": "L", "distance_to_the_next_valence_band_eV": 1.47}, "structure": {"cell": {"a": 10.882}, "sites": [["Cs", "8c", 0.25, 0.25, 0.25], ["Sr", "4a", 0, 0, 0], ["Ge", "4b", 0.5, 0.5, 0.5], ["Cl", "24e", 0.2583, 0, 0]], "relaxed_in": "r²SCAN+rVV10", "starting_structure": "a calculated one from the Alexandria database"}, "ground_state": {"method": "r²SCAN+rVV10", "program": "dft", "energy_above_hull_meV_per_atom": 46, "magnetic_order": "none"}, "run_times": {"this_property": ["r²SCAN+rVV10 single point with band energies (10 atoms, 3×3×3 k-mesh, bands at 16 k-points): 5 s on 4 vCPUs (AMD EPYC).", "r²SCAN+rVV10 single point with band energies, 4 runs (10 atoms, 3×3×3 k-mesh): from 8 s (bands at 173 k-points) to 14 s (bands at 320 k-points) on 16 vCPUs, summing to 46 s.", "BoltzTraP2, band interpolation and Boltzmann transport (10 atoms, 4 bands, 242 irreducible k-points): 4 s on 4 vCPUs (AMD EPYC).", "Together these used 13 vCPU-minutes."]}}